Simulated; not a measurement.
{"property": "XPS core-level shifts at a defect", "host": "hexagonal La₂O₃", "formula": "La2O3", "space_group": "P-3m1", "defect": "Y on a site of La next to Zr on a site of La", "symbol": "Y_La–Zr_La(-1)", "charge": -1, "series": ["Core-level shifts of Y in hexagonal La₂O₃", "Core-level shifts of Zr in hexagonal La₂O₃", "Core-level shifts of the host's atoms around a guest on a site of La next to Zr on a site of La in hexagonal La₂O₃"], "method": "Every value is calculated by DFT, and not measured, in the plane-wave PAW program VASP 6.6.1. The cell has 120 sites, on a lattice from r²SCAN in our DFT code, with one mean-value k-point, a cutoff of 410 eV and the PAW files La, O, Y_sv and Zr_sv. The start is the lowest state of this charge in an earlier search of many sites, shapes and spins, in r²SCAN and HSE06. Its relaxation is in the meta-GGA r²SCAN, as a closed shell. That state's bonds, charges and core levels are used to choose at most three atoms, within 5.5 Å of the defect. On that structure, r²SCAN, the screened hybrid HSE06 and the GGA PBEsol give each one's binding energy as the difference of two total energies (ΔSCF), without and with a whole core hole. Its electron leaves the cell, the valence electrons relax, and the atoms and the other core electrons are held. The hole has no spin, and there is no spin–orbit coupling. Such an energy holds a constant of the PAW file, so only its shift is given, from a reference in the same supercell. Our own code aligns each cell with the perfect one by its far atoms' core levels, and takes out the potential of a charged defect's images, as Kumagai and Oba's point charges (Phys. Rev. B 89, 195205) in the crystal's calculated static permittivity. Bader charges are from critic2, with the smooth valence density summed in the whole density's basins, so they can differ from all-electron ones. The warm-ups start from neutral atoms' density, which in a charged cell draws a harmless warning from VASP's mixer (BRMIX).", "definitions": "A positive shift is to a higher binding energy. It's that between two peaks of one sample, with one Fermi level, in the limit of few defects. A defect that moves the Fermi level also moves all the peaks together, which isn't counted. A charged defect's own potential is counted, with no screening by free carriers or by a nearby defect of the other sign. The initial-state part is from the Kohn–Sham core level in the ground state, and the screening part is the rest, which is negative where the electrons screen the hole better than at the reference. The final state is the one that an SCF with a closed shell reached, and there are no satellites, widths or intensities. Few atoms lie beside a dilute defect, so a shift doesn't show that its peak could be seen. A small v is a vacancy.", "lab_check": "This method missed its lab check, whose mark was a mean miss of 25%. On 36 shifts of a host's atom with one or two known bonds changed, r²SCAN's mean miss was 0.63 eV, or 56% of the measured shifts' mean size (59% in HSE06 and 52% in PBEsol). Of the 34 that were measured at 0.3 eV or more, it gave 33 the right sign and 1 almost no shift, but it gave the smaller shift of Si–H in silicon the wrong sign. All are lines of O, C, Si, Ge or As, so no metal's line was checked, and none was measured at a lone defect in a bulk crystal. They are of the same bond at a surface, at an interface or in a film, where its strain, screening and charge differ. Our shift was too large in 13 of the 14 where our defect was charged (mostly O–H), and too small in 15 of the 22 where it was neutral. On 6 shifts between two forms of a guest, mostly in heavily doped or implanted samples, r²SCAN's mean miss was 2.55 eV (89%), with every sign right. Most of that miss is from two shifts in SiO₂ between forms of opposite charge, which it made about 2.5 times too large.", "known_error": "In our tests in r²SCAN, a cell about twice as large moved 35 shifts at 16 charged defects by a mean 0.02 eV (1.5% of their mean size) and at most 0.08, and 12 shifts at 6 neutral ones by a mean 0.04 eV (6%) and at most 0.15, at a deep defect in silicon. A cutoff of 600 eV with harder PAW files for the light elements moved 20 shifts by a mean 0.01 eV (0.7%). Like atoms' core levels in the perfect cells differ by up to 0.04 eV, and mostly by under 0.01, so a shift of under 0.1 eV means little. Searching 61 defects again, with three times the random moves, found a lower state at 7 of their 183 stable charges (4%).", "lines": [{"line": "Y 3d", "atom": "Y1", "which": "the defect's own Y", "neighbours_in_r²SCAN": "6 O at 2.21 to 2.45 Å", "Bader_charge_in_r²SCAN_e": 2.19, "against": "the line of Y_La(0) in the same crystal", "shift_eV": {"r²SCAN": -0.53, "HSE06": -0.52, "PBEsol": -0.51}, "agreement_between_methods": "The three methods agree on the sign. They span 0.02 eV, or 4% of their mean size.", "parts_in_r²SCAN_eV": {"initial_state": -0.4, "screening": -0.13}, "alignment_and_images_included_in_r²SCAN_eV": -0.12, "reference_sites_in_r²SCAN": [{"neighbours": "7 O at 2.25 to 2.69 Å", "Bader_charge_e": 2.19}]}, {"line": "Zr 3d", "atom": "Zr2", "which": "the defect's own Zr", "neighbours_in_r²SCAN": "5 O at 2.08 to 2.16 Å", "Bader_charge_in_r²SCAN_e": 2.07, "against": "the line of Zr_La(+1) in the same crystal", "shift_eV": {"r²SCAN": -1.74, "HSE06": -2.02, "PBEsol": -1.48}, "agreement_between_methods": "The three methods agree on the sign. They span 0.54 eV, or 31% of their mean size.", "parts_in_r²SCAN_eV": {"initial_state": -0.97, "screening": -0.77}, "alignment_and_images_included_in_r²SCAN_eV": -0.28, "reference_sites_in_r²SCAN": [{"neighbours": "6 O at 2.06 to 2.24 Å", "Bader_charge_e": 2.58}]}, {"line": "O 1s", "atom": "O7", "which": "the O whose bonds the defect changes most, or one of several such, which is on or near a site of its own, 2.2 Å from the nearest part of the defect", "neighbours_in_r²SCAN": "1 Zr at 2.16 Å, 1 Y at 2.21 Å and 2 La at 2.42 Å", "Bader_charge_in_r²SCAN_e": -1.41, "against": "the line of O on the same kind of site in the perfect crystal", "shift_eV": {"r²SCAN": -0.03, "HSE06": -0.07, "PBEsol": 0.0}, "shift_from_the_mean_line_of_all_its_sites_eV": {"r²SCAN": 0.1, "HSE06": 0.06, "PBEsol": 0.13}, "agreement_between_methods": "The three methods agree that it's within 0.1 eV of zero. They span 0.07 eV.", "parts_in_r²SCAN_eV": {"initial_state": -0.02, "screening": -0.01}, "alignment_and_images_included_in_r²SCAN_eV": -0.24, "reference_sites_in_r²SCAN": [{"share": 0.33, "neighbours": "6 La at 2.73 Å", "Bader_charge_e": -1.44, "shift_from_the_mean_eV": -0.26}, {"is_this_atom's": true, "share": 0.67, "neighbours": "4 La at 2.37 to 2.45 Å", "Bader_charge_e": -1.36, "shift_from_the_mean_eV": 0.13}]}], "structure_in_r²SCAN": {"shape": "One Y lies on a 7-fold site of La, with 6 O at 2.21 to 2.45 Å. One Zr lies 0.42 Å from a 7-fold site of La, with 5 O at 2.08 to 2.16 Å. Those two atoms are 3.98 Å apart. Of the host's other atoms, these have drawn together: O–La from 3.68 to 3.03 Å.", "largest_force_eV_per_Å": 0.03, "nearest_and_most_shifted_atoms": {"columns": "atom, x, y and z (Å from the defect's middle), Bader charge (e), and initial-state shift (eV; La 3d, O 1s, Y 3d and Zr 3d) from its own site in the perfect crystal, or for one of the defect's own atoms from its reference", "rows": ["Y1 0.000 -1.291 -1.515 +2.19 -0.40", "Zr2 0.001 1.291 1.515 +2.07 -0.97", "O3 -1.957 1.898 1.177 -1.38 +0.21", "O4 1.958 1.900 1.176 -1.38 +0.21", "O5 0.000 -0.830 1.773 -1.38 -0.20", "O6 0.001 2.801 3.028 -1.43 +0.30", "O7 0.001 0.702 -0.562 -1.41 -0.02", "O8 1.758 -2.298 -0.557 -1.40 -0.06", "O9 -1.759 -2.298 -0.557 -1.40 -0.06", "O10 -1.752 -0.274 -2.834 -1.45 -0.02", "O11 1.752 -0.276 -2.835 -1.45 -0.02", "O12 0.000 -3.365 -2.821 -1.45 +0.06", "O13 2.343 -0.186 3.452 -1.41 -0.33", "O14 -2.343 -0.185 3.453 -1.41 -0.33", "La15 -1.844 2.092 -1.273 +1.96 -0.09", "La16 1.847 2.094 -1.274 +1.96 -0.09", "La17 0.002 0.959 -4.362 +2.08 -0.22", "La18 3.994 0.926 1.799 +2.08 -0.28", "La19 -3.995 0.927 1.799 +2.08 -0.29"]}, "references": {"Y_La(0)": "One Y lies on a 7-fold site of La, with 7 O at 2.25 to 2.69 Å.", "Zr_La(+1)": "One Zr lies on a 7-fold site of La, with 6 O at 2.06 to 2.24 Å."}, "primitive_cell_Å": ["3.9352 0.0000 0.0000", "-1.9676 3.4080 0.0000", "0.0000 0.0000 6.1270"], "supercell_matrix": [[2, 4, 0], [2, -2, 0], [-1, -2, -2]], "nearest_image_Å": 13.6}, "run_times": ["r²SCAN relaxation in VASP, with core levels and a triplet's single point, 3 runs (120 atoms): 2,207 to 6,725 s each on 16 vCPUs (AMD EPYC).", "r²SCAN relaxation of the perfect cell in VASP, with core levels (120 atoms): 1,021 s on 16 vCPUs (AMD EPYC).", "r²SCAN single point in VASP, and its Bader charges in critic2, 4 runs (120 atoms): 481 to 2,693 s each on 16 vCPUs (AMD EPYC).", "r²SCAN single points without a core hole and with each, in VASP, from a semilocal warm-up, 4 runs (120 atoms): 2,306 to 8,439 s each on 16 vCPUs (AMD EPYC, Intel Xeon).", "HSE06 single point without a core hole, in VASP, from a semilocal warm-up, 4 runs (120 atoms): 1,283 to 1,711 s each on 16 vCPUs (AMD EPYC, Intel Xeon).", "HSE06 single point with a core hole, in VASP, from a semilocal warm-up, 7 runs (120 atoms): 1,027 to 2,294 s each on 16 vCPUs (AMD EPYC, Intel Xeon).", "PBEsol single points without a core hole and with each, in VASP, from a semilocal warm-up, 4 runs (120 atoms): 351 to 1,118 s each on 16 vCPUs (AMD EPYC, Intel Xeon).", "PBEsol single point without a core hole, in VASP, from a semilocal warm-up (120 atoms): 292 s on 16 vCPUs (AMD EPYC)."]}